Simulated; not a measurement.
{"formula": "Sr3Fe2GeO9", "space_group": "P-3m1", "property": "magnetic ordering temperature, exchange couplings and magnons", "method": {"name": "r²SCAN linear response, with a classical Monte Carlo", "program": "The DFT code and UppASD 6.0.2", "known_error": "For each of ten metals of 3d elements in our tests, it gave too high an ordering temperature, by a factor of up to two, and for SrFeO₃ by four."}, "notes": ["These values belong to the calculated collinear order, which may well not be the real one, and another order would have others.", "The spins are turned slightly, with all the electrons free to relax, and the energy is mapped on E = −Σ J e·e over pairs of unit vectors, so a positive J favours parallel spins.", "The response is on a k-mesh of 486 points, with 162 empty bands and a smearing of 0.1 eV.", "The response leaves out the U with which the crystal was relaxed.", "The model leaves out anisotropy, which can hold a collinear order against a small gain.", "The Curie–Weiss temperature is much rougher than an ordering temperature, and can have the wrong sign where couplings compete.", "A coupling's neighbours are the number of such pairs that an atom of its first site has, on average.", "An element's sites are numbered as they come in the structure.", "The remaining notes are on the crystal's structure and ground state.", "r²SCAN+U can choose the wrong magnetic order, or give one to a crystal that really has none."], "caution": "Some of these results are doubtful; see the notes after them.", "structure": {"cell": {"a": 5.436, "c": 6.646}, "sites": [["Sr", "1a", 0, 0, 0], ["Sr", "2d", "1/3", "2/3", 0.3337], ["Fe", "2d", "1/3", "2/3", 0.8305], ["Ge", "1b", 0, 0, 0.5], ["O", "3e", 0.5, 0, 0], ["O", "6i", 0.1643, 0.8357, 0.6641]], "relaxed_in": "r²SCAN+U (U = 2.5 eV on Fe)", "starting_structure": "a calculated one from the Alexandria database"}, "values": {"curie_temperature_K": null, "mean_field_temperature_K": null, "curie_weiss_temperature_K": 761, "model_keeps_the_order": false, "magnon_bandwidth_meV": null, "mean_spins_with_what_they_induce_μB": {"Fe": 3.98}, "chief_couplings": [{"pair": "Fe–Fe", "distance_Å": 3.86, "neighbours": 3, "J_meV": 70.9}, {"pair": "Fe–Fe", "distance_Å": 5.4, "neighbours": 3, "J_meV": 0.6}, {"pair": "Fe–Fe", "distance_Å": 5.44, "neighbours": 6, "J_meV": -1.5}]}, "ground_state": {"method": "r²SCAN+U", "program": "dft", "energy_above_hull_meV_per_atom": 34, "magnetic_order": "ferromagnetic"}, "notes_on_the_results": {"notes": ["An oxide or a halide without a gap is often a false metal, whose couplings can be far from the real crystal's.", "In this calculation it is a metal. The moment on O2 (0.11 μB) counts as induced, and not as a spin.", "All of one atom's couplings add up to: Fe +197 meV. The model fades them out between 7 and 14 Å, and each sum is of the faded ones, though the chief couplings are given whole.", "Cooled in UppASD, the model ends in another collinear order, 3.0 meV per spin below this order. That gain is 2.9% of the cooled state's energy. In that state the Fe–Fe pairs at 5.40 Å that are parallel in this order have a mean cosine of −1.00, and the Fe–Fe pairs at 8.59 Å that are parallel in this order have a mean cosine of −1.00.", "In a classical Monte Carlo (UppASD) the cooled state orders at 333 K, against 784 K in mean field. Since that state isn't the collinear order that was calculated, neither of its temperatures is given as a value.", "The remaining notes are on the crystal's structure and ground state.", "The crystal comes out as a metal with its U, which suits insulators: a U favours moments, and an order of charges or orbitals that would open a gap can be missed."]}, "run_times": {"this_property": ["r²SCAN single point (15 atoms, 100 k-points, spin-polarised, light settings): 19 s on 4 vCPUs (Intel Xeon).", "r²SCAN single point with exchange couplings (15 atoms, 486 k-points, spin-polarised): 7.4 min on 16 vCPUs (AMD EPYC).", "UppASD, classical Heisenberg Monte Carlo temperature scan with the model's ground state (2 spins and 130 couplings per cell, supercells of some thousands of spins): 48 s on 16 vCPUs (AMD EPYC).", "Together these used 2.2 vCPU-hours."]}}